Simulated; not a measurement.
{"material": "amorphous Ge₅Te₅₉Se₃₆", "family": "selector and phase-change alloys", "design": {"base": "Te", "second": "Se", "second_percent": 36, "third": "Ge", "third_percent": 5, "fourth": null, "fourth_percent": 0}, "nominal_atomic_percent": {"Ge": 5.0, "Se": 36.0, "Te": 59.0}, "method": "One cell of this glass. A learned potential (a NEP) made a melt of about 100 atoms at 1400 K. The DFT code then cooled it on r²SCAN+rVV10's own forces, from 1200 to 300 K at 14 K/ps under 0.3 GPa, at Γ, with large-core PAW datasets, a cutoff of 300 eV, a smearing of 0.15 eV, steps of 10 fs and a loose convergence of the electrons. It then relaxed the atoms and the volume at 0 K, with its usual datasets. One cell's values scatter about the glass's. The load was chosen to bring six trial glasses near their measured densities when a learned potential cooled them. So fast a quench leaves more disorder than a real glass has, and the composition may really crystallise or unmix. The DFT code calculated the cells in r²SCAN+rVV10 at Γ, without spin. A cell counts as relaxed if no force is over 0.15 eV/Å. A learned potential proposes how the ions follow a strain or a field, and directions in which it slides are pinned. That can leave one cell's modulus a fifth too high. The moduli are Voigt's averages, an upper bound. Neighbours are counted within 0.4 Å of the sum of their covalent radii but not across four-membered rings, and their means are over the atoms. The mean bond length averages each kind of bond's median. The formation energy is from the elements' crystals, in the same build and at the same cutoff but on their own k-meshes, with no correction. The electrons' responses are plain r²SCAN's. ε∞ and the Born charges are by perturbation theory, on a shifted 2×2×2 mesh. The spectrum is the DFT code's, of independent electrons on a 2×2×2 mesh, with the empty bands raised by HSE06's shift. Tauc's line is fitted where α is 100,000 to 400,000 per cm. The index is at 1550 nm, from that spectrum alone. The index leaves out the defects' absorption, below the Tauc gap or under 0.25 eV in r²SCAN. From that cut up to the foot of the range of Tauc's fit, or to 0.2 eV above the cut if that is higher, ε₂ is capped by a curve of Tauc's form, (1 − cut/E)², which is scaled to meet the spectrum there, so that ε₂ falls to zero with no step. That shape is a choice. The cut, and the share of ε₂ that the cap keeps, are the whole glass's. A nearly gapless cell's index can be a fifth from the others'. The gap between a cell's HSE06 levels is left out where its gap at Γ in r²SCAN+rVV10 is under 0.25 eV, as such a cell may have a lower state with spin.", "check_against_measurements": "None of these values has been checked against measurements.", "atoms_in_the_cell": {"Ge": 5, "Se": 36, "Te": 59}, "density_g_per_cm3": 5.182, "youngs_modulus_gpa": null, "mean_coordination": 2.14, "mean_bond_length_angstrom": 2.625, "formation_energy_ev_per_atom": 0.072, "refractive_index": 3.656, "tauc_gap_ev": 0.922, "bulk_modulus_gpa": null, "shear_modulus_gpa": null, "hse06_gap_between_levels_at_gamma_ev": null, "failures": ["It gave no response to a field. Its gap in r²SCAN is under 0.25 eV, at Γ or on a 2×2×2 mesh, which is too narrow for a response to a field."], "structure_relaxed_by_dft": {"cubic_cell_side_angstrom": 15.096, "positions_angstrom": {"Ge": [[0.978, 9.964, 1.995], [13.904, 9.808, 4.858], [14.875, 8.327, 12.243], [4.11, 9.242, 0.19], [2.748, 12.787, 10.646]], "Se": [[2.96, 11.074, 1.226], [0.501, 11.198, 3.972], [8.198, 12.051, 13.182], [13.366, 12.347, 10.096], [9.298, 7.745, 2.279], [5.938, 8.546, 1.573], [11.72, 9.53, 3.973], [13.415, 10.874, 6.938], [9.797, 7.459, 9.04], [9.921, 2.164, 0.32], [13.105, 8.352, 10.607], [14.972, 4.265, 9.861], [0.167, 13.708, 1.613], [9.784, 11.378, 8.444], [1.264, 1.101, 5.056], [10.467, 15.009, 10.152], [7.825, 8.034, 5.595], [3.562, 3.987, 11.263], [4.491, 1.21, 3.929], [5.037, 8.832, 7.218], [4.083, 13.573, 6.361], [5.559, 6.212, 13.143], [1.172, 11.026, 10.416], [3.111, 9.459, 8.431], [7.231, 12.438, 1.915], [0.381, 2.155, 12.068], [8.989, 3.437, 6.949], [11.911, 9.819, 12.007], [2.571, 7.459, 15.089], [14.292, 10.102, 0.454], [2.113, 14.678, 9.331], [11.671, 3.126, 4.052], [8.596, 14.625, 7.337], [2.656, 3.312, 1.923], [14.115, 6.065, 8.528], [7.134, 4.565, 5.805]], "Te": [[2.637, 13.598, 13.152], [7.183, 13.773, 5.378], [10.08, 7.149, 6.417], [12.021, 15.071, 2.927], [6.815, 0.937, 8.608], [9.229, 11.325, 3.134], [5.865, 7.24, 10.79], [0.076, 7.597, 5.347], [1.989, 7.189, 8.966], [5.788, 2.91, 0.369], [10.023, 1.126, 12.96], [3.669, 14.603, 2.312], [4.012, 8.579, 4.858], [5.979, 1.239, 13.238], [10.78, 3.673, 9.995], [13.385, 1.107, 11.133], [2.707, 4.584, 5.933], [4.768, 3.71, 9.062], [13.966, 13.558, 12.262], [10.351, 5.526, 3.388], [11.839, 12.758, 6.256], [13.853, 7.14, 14.345], [7.129, 1.07, 3.912], [7.123, 5.104, 9.658], [2.01, 7.1, 11.687], [8.25, 4.108, 0.047], [5.267, 12.819, 13.764], [0.155, 0.36, 14.825], [0.577, 2.624, 7.984], [4.547, 5.913, 4.432], [3.93, 12.416, 4.144], [8.361, 9.506, 9.439], [13.539, 0.862, 8.27], [12.05, 4.796, 7.58], [0.53, 10.737, 13.02], [11.632, 8.574, 1.554], [1.0, 3.284, 3.945], [1.573, 7.483, 2.447], [7.757, 4.39, 3.285], [9.494, 10.467, 14.856], [3.37, 1.587, 12.268], [10.599, 5.379, 12.098], [10.807, 12.56, 10.59], [12.866, 12.794, 1.562], [4.919, 10.184, 12.978], [8.132, 10.587, 5.541], [8.271, 14.716, 1.425], [13.278, 5.529, 4.857], [13.638, 14.67, 5.194], [7.235, 7.231, 14.812], [1.621, 13.314, 7.257], [0.804, 4.287, 0.418], [5.103, 12.003, 9.766], [10.167, 1.664, 5.581], [9.993, 8.402, 13.079], [13.994, 2.404, 1.171], [10.049, 13.686, 14.081], [13.221, 4.854, 12.949], [6.513, 14.226, 10.646]]}}, "notes_on_the_results": {"why_null": "Values of hse06_gap_between_levels_at_gamma_ev that aren't known to be sound are left out. Values of youngs_modulus_gpa, bulk_modulus_gpa and shear_modulus_gpa that aren't known to be sound are left out."}, "run_times": ["melt and quench on a learned NEP in LAMMPS, and an anneal on PET-MAD-S 1.6, of which only 4 hot melts are used here, 6 runs (100 atoms): 860 to 2,429 s each on 4 vCPUs (AMD EPYC).", "r²SCAN+rVV10 dynamics in the DFT code, for one of a quench's four stages, 16 runs (100 atoms): 196 to 267 s each on one H100.", "r²SCAN+rVV10 relaxation, 4 runs (100 atoms): 208 to 329 s each on 8 vCPUs (Intel Xeon).", "r²SCAN optical spectrum and HSE06 levels in the DFT code, 4 runs (100 atoms): 187 to 538 s each on 16 vCPUs (AMD EPYC, Intel Xeon).", "r²SCAN+rVV10 elastic constants in the DFT code, with the ions' moves proposed by the learned potential PET-MAD-S 1.6, 4 runs (100 atoms): 261 to 480 s each on 16 vCPUs (AMD EPYC, Intel Xeon).", "r²SCAN response to a field in the DFT code, 3 runs (100 atoms): 23 to 26 s each on one H100.", "r²SCAN+rVV10 force constants in the DFT code, along moves proposed by the learned potential PET-MAD-S 1.6, 3 runs (100 atoms): 168 to 284 s each on 16 vCPUs (AMD EPYC, Intel Xeon)."]}